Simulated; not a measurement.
{"formula": "Bi3O3S", "space_group": "R-3", "property": "electric field gradients and quadrupole couplings", "method": {"name": "r²SCAN", "program": "dft", "known_error": "In our tests on 74 crystals, 83 quadrupole couplings of various elements lay typically 10% from the measured ones, and within 25% four times in five, though small ones can be far off."}, "notes": ["The gradients are for atoms at rest. Vzz is the tensor's principal value of largest size. A coupling is the size of eQVzz/h, for the isotope's tabulated quadrupole moment Q (Stone, IAEA, INDC(NDS)-0833, 2021, and for Bi arXiv:2503.19488). The gradients are calculated with harder PAW data than usual, which can change the gradients at elements other than Bi by about a tenth.", "Spin–orbit coupling is left out, which can move the gradients at and beside Bi. In our tests it moved some heavy elements' by next to nothing, and Bi's in Bi₂Se₃ by over half."], "caution": "Some of these results are doubtful; see the notes after them.", "structure": {"cell": {"a": 6.926, "c": 20.397}, "sites": [["Bi", "18f", -0.0012, 0.3596, 0.0745], ["O", "18f", 0.0236, 0.7447, 0.7014], ["S", "6c", 0, 0, 0.1683]], "relaxed_in": "r²SCAN", "starting_structure": "a calculated one from the Alexandria database"}, "values": {"sites": {"Bi": {"Vzz_1e21_V_per_m2": -37.6, "asymmetry": 0.66, "Vzz_axis": "at 21° to its shortest bond (to O)", "isotope": "209Bi", "quadrupole_coupling_size_MHz": 384, "highest_NQR_line_MHz": 61.7}, "O": {"Vzz_1e21_V_per_m2": -6.11, "asymmetry": 0.41, "isotope": "17O", "quadrupole_coupling_size_MHz": 3.78, "highest_NQR_line_MHz": 1.1}, "S": {"Vzz_1e21_V_per_m2": 0.23, "asymmetry": 0.0, "isotope": "33S", "quadrupole_coupling_size_MHz": 0.394, "highest_NQR_line_MHz": 0.197}}}, "ground_state": {"method": "r²SCAN", "program": "dft", "energy_above_hull_meV_per_atom": 124, "magnetic_order": "none"}, "notes_on_the_results": {"notes": ["By Löwdin's projections, Bi's p orbital along the axis of Vzz holds 0.76 electrons, and the two across it 0.60 each on average. These counts move charge from anions to cations, so they compare only between sites with like neighbours, and to about 0.03 electron. In our tests an imbalance of under 0.2 electron followed the gradient poorly.", "At O and S, a coarser mesh of k-points may change the gradient by up to a quarter, or by 0.04 × 10²¹ V/m² where it is small."]}, "run_times": {"this_property": ["r²SCAN single point with electric field gradients, 2 runs (14 atoms, 800 eV cutoff): 17 s (7×7×7 k-mesh) and 24 s (9×9×9 k-mesh) on 16 vCPUs (AMD EPYC).", "r²SCAN single point (14 atoms, 7×7×7 k-mesh): 7 s on 16 vCPUs (AMD EPYC).", "Together these used 13 vCPU-minutes."]}}